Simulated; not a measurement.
{"material": "amorphous SiO₂/largely crystalline HfO₂ with an oxide layer of 75% Lu and 25% Al", "family": "dipole layers between amorphous silica and largely crystalline hafnia", "design": {"dopant": "Al", "codopant": "Lu", "share": 75}, "added_cations_1e14_per_cm2": {"Al": 1.81, "Lu": 5.44}, "method": "Learned potentials made this structure. NEP89 quenched the two films, and PET-MAD relaxed them, and then, with every mass set to 25 u, melted the middle of the stack at 5000 K, held it at 3200 K for 4.5 ps, cooled it to 1400 K in 9 ps and then to 100 K, and relaxed it. r²SCAN at 500 eV (PAW, Γ point, dipole correction) then relaxed it for up to 12 steps, towards 0.12 eV/Å. Atoms tagged 0 stayed where the potentials put them, and those tagged 2 moved as one body. The undoped stacks' and crystalline oxides' values were calculated beforehand in the DFT code, with the same PAW files. A threshold shift is the vacuum step of a blank, which is the same stack with a layer of HfO₂, less this stack's.", "check_against_measurements": "This method missed its check: for six elements, differences between mean shifts were 0.32 V off, where 0.25 was allowed and predicting no change gives 0.44. That supports a large change's direction, and not its size. The other quantities are unchecked. Measured with Al alone, in other stacks: +40 mV for each 10¹⁴/cm² (Suarez-Segovia et al., IEEE Electron Device Letters), and +0.12 V for 0.56 nm of its oxide (Zheng et al., IEEE Transactions on Electron Devices, 2022). No measured shift was compared for Lu.", "limits": "There is no silicon channel, gate metal or fixed charge, and the layer was put at the interface by hand. The potentials have no explicit long-range electrostatics. PET-MAD's energies favour large dipoles more than r²SCAN's do, so it probably exaggerates differences between layers. The slab's free faces can set its gap. The melt's height is fixed by an assumed volume for each oxide, which the added thickness mostly repeats.", "note": "This is one small glass. Its step scatters from glass to glass by 0.6 to 1.2 V, depending on the layer, so only the mean of many is a prediction. A state's shares are as the DFT code divides it among the atoms, and another division would give other shares.", "zero_of_the_shifts": "The blank only adds HfO₂ to HfO₂, which should shift nothing, yet its vacuum step lies 0.26 ± 0.05 V from that of the stack with no layer, for an unknown cause. So the zero of these shifts is unsure by about that much, and those from the blank were mostly more negative than the measured ones. This layer's mean shift is negative from the blank and positive from the stack with no layer, so the calculation doesn't show which way it moves a threshold.", "threshold_shift_of_all_cells_V": {"mean": -0.116, "standard_error": 0.075, "cells": 128, "mean_from_the_stack_with_no_layer": 0.149}, "r2SCAN": {"vacuum_step_hafnia_less_silica_eV": -1.382, "slab_gap_eV": 3.166, "highest_filled_state_shares": {"Si": 0.0, "O": 0.94, "Hf": 0.06, "Lu": 0.0, "Al": 0.0}, "lowest_empty_state_shares": {"Si": 0.0, "O": 0.44, "Hf": 0.55, "Lu": 0.0, "Al": 0.0}, "threshold_shift_V": 0.222, "largest_force_left_eV_per_angstrom": 0.1, "dopants": {"Al": {"effective_coordination_number": 4.82, "oxygen_bond_angstrom": 1.833, "share_of_its_oxygens_on_Si": 0.56, "share_of_its_oxygens_on_Hf": 0.33}, "Lu": {"effective_coordination_number": 5.67, "oxygen_bond_angstrom": 2.267, "share_of_its_oxygens_on_Si": 0.53, "share_of_its_oxygens_on_Hf": 0.57}}, "Si_O_Si_bridges": 39, "oxygens_on_one_Si": 18, "O_O_bonds": 0}, "structure_from_the_learned_potentials": {"cell_angstrom": [10.5, 10.5, 29.0], "elements": "Si Si O O Si O Si O Si Si O O O O O O Si O O Si O O Si O O O O O Si O O O O Si O O Si Si O O Si O Si Si O O Si Si O O O O O O Si O O O O O O O Si O O Si O Si Si O O Si O O O O O O Hf O Hf O O O Hf O O O O O O O Hf O O Hf O O O Hf O Hf Hf Hf Hf O Hf O Hf Hf O Hf O O O O O Hf O O Hf Hf O O Hf Hf O O O O O O O O O Hf Hf O O O Hf O Hf Hf Lu Lu Lu Al O O Lu O O O O O O Lu Lu O O O Al O", "tags": "01010000111000011101111001001111111001100001110001010110001110011110111022211112211121111122122211112122122121122121211221212111121112221121111211111111111111111111", "positions_angstrom": [[4.026, 0.804, 6.025], [9.362, 3.703, 10.68], [7.85, 9.579, 5.179], [8.039, 6.748, 9.408], [6.425, 9.243, 5.937], [7.815, 1.216, 8.393], [9.622, 6.257, 5.854], [5.628, 2.714, 8.672], [7.695, 7.986, 10.391], [2.621, 10.331, 11.192], [9.816, 3.12, 15.241], [0.784, 2.546, 5.334], [5.471, 4.987, 5.386], [0.204, 5.222, 5.154], [9.85, 6.064, 7.473], [3.802, 9.225, 11.33], [7.242, 2.651, 8.905], [1.451, 9.946, 12.278], [6.724, 6.075, 7.446], [7.152, 5.476, 8.858], [10.155, 4.279, 9.418], [3.667, 4.119, 10.045], [0.863, 6.388, 14.27], [9.876, 7.841, 5.507], [8.093, 5.905, 5.345], [6.124, 8.105, 10.751], [2.8, 4.302, 5.274], [1.184, 4.244, 7.347], [8.796, 6.274, 12.462], [7.769, 2.653, 13.158], [1.615, 5.86, 9.388], [2.75, 2.208, 8.691], [6.702, 0.317, 13.905], [4.028, 3.256, 8.711], [6.231, 5.071, 10.118], [3.598, 0.368, 7.559], [8.024, 10.09, 8.303], [2.887, 5.518, 10.414], [8.601, 7.696, 11.715], [4.524, 2.376, 5.869], [1.084, 0.961, 5.637], [5.212, 10.276, 5.553], [9.383, 9.387, 5.749], [6.588, 9.664, 15.057], [10.276, 2.915, 11.738], [2.692, 5.155, 12.015], [1.238, 4.073, 5.735], [2.177, 0.593, 8.347], [4.113, 4.438, 7.526], [7.749, 8.517, 14.962], [6.049, 7.687, 5.538], [3.799, 6.844, 10.259], [2.629, 0.649, 5.157], [8.169, 9.409, 9.755], [6.448, 1.894, 13.773], [6.734, 9.429, 7.539], [9.28, 9.691, 7.354], [1.032, 0.646, 7.225], [7.788, 4.041, 8.259], [3.098, 1.306, 11.487], [1.942, 10.236, 9.67], [10.432, 10.447, 5.056], [4.257, 4.004, 5.969], [6.292, 2.587, 15.262], [4.691, 7.071, 12.708], [0.948, 0.08, 13.675], [1.351, 9.64, 14.919], [0.467, 5.274, 8.367], [4.617, 7.817, 11.279], [8.352, 8.354, 17.715], [8.672, 4.963, 11.464], [6.55, 6.152, 5.852], [5.5, 9.852, 23.132], [7.965, 8.433, 21.79], [2.95, 9.976, 23.245], [1.728, 10.322, 19.421], [1.71, 4.996, 14.515], [0.201, 1.222, 21.214], [3.279, 0.726, 17.947], [10.473, 10.003, 23.288], [9.801, 1.429, 22.935], [3.334, 2.775, 14.929], [0.156, 8.335, 21.185], [3.582, 10.369, 16.242], [9.568, 4.766, 22.803], [6.977, 6.806, 19.763], [9.44, 6.084, 18.657], [7.435, 5.931, 13.276], [6.601, 9.773, 19.567], [3.853, 6.835, 19.033], [3.061, 6.633, 23.173], [7.989, 4.581, 21.619], [5.857, 2.989, 19.522], [0.565, 3.092, 23.082], [8.434, 6.459, 23.263], [6.721, 10.037, 21.562], [0.506, 8.686, 17.794], [4.782, 4.431, 16.733], [5.493, 4.327, 21.146], [0.508, 4.734, 18.954], [5.529, 1.377, 21.327], [9.776, 8.125, 19.143], [4.204, 8.315, 22.684], [1.894, 3.088, 21.556], [5.493, 8.097, 19.039], [2.717, 8.342, 21.269], [1.606, 10.039, 21.639], [5.829, 7.093, 17.261], [4.256, 1.129, 22.936], [0.14, 1.331, 18.784], [9.393, 10.166, 19.445], [9.626, 8.108, 22.84], [0.374, 6.519, 23.144], [1.227, 6.779, 19.532], [2.795, 4.88, 21.329], [4.374, 2.237, 18.562], [5.782, 1.819, 23.944], [2.328, 8.345, 18.796], [2.701, 7.808, 16.921], [8.652, 3.039, 23.644], [6.93, 6.407, 21.746], [3.664, 5.923, 17.174], [8.04, 0.949, 22.214], [0.245, 4.896, 21.112], [4.324, 5.016, 22.838], [9.697, 2.203, 13.527], [6.628, 10.36, 16.51], [0.048, 7.053, 15.471], [10.258, 6.173, 13.083], [3.48, 3.093, 23.007], [9.844, 3.295, 18.143], [6.924, 4.308, 18.466], [7.3, 1.838, 18.736], [5.553, 6.845, 23.12], [2.734, 1.224, 21.415], [1.688, 6.543, 21.575], [7.806, 10.498, 18.107], [5.366, 8.263, 21.092], [6.012, 4.372, 23.624], [1.351, 2.962, 19.619], [3.226, 8.663, 15.227], [1.545, 1.554, 17.342], [7.57, 6.087, 17.845], [6.842, 2.886, 22.705], [6.47, 4.333, 12.072], [6.245, 6.716, 14.888], [8.121, 3.135, 16.796], [3.46, 6.002, 13.538], [4.028, 6.594, 15.247], [9.811, 0.197, 13.838], [9.817, 8.922, 15.851], [7.966, 2.803, 10.405], [7.656, 5.262, 16.072], [1.307, 1.703, 13.752], [1.903, 4.843, 17.455], [2.143, 7.333, 13.787], [5.236, 8.809, 14.777], [3.117, 2.905, 12.761], [1.463, 3.238, 15.863], [5.318, 2.42, 12.744], [4.849, 4.71, 13.765], [9.368, 0.844, 17.133], [4.824, 3.61, 15.226], [4.039, 9.489, 18.771]]}, "structure_after_r2SCAN": {"cell_angstrom": [10.5, 10.5, 29.0], "elements": "Si Si O O Si O Si O Si Si O O O O O O Si O O Si O O Si O O O O O Si O O O O Si O O Si Si O O Si O Si Si O O Si Si O O O O O O Si O O O O O O O Si O O Si O Si Si O O Si O O O O O O Hf O Hf O O O Hf O O O O O O O Hf O O Hf O O O Hf O Hf Hf Hf Hf O Hf O Hf Hf O Hf O O O O O Hf O O Hf Hf O O Hf Hf O O O O O O O O O Hf Hf O O O Hf O Hf Hf Lu Lu Lu Al O O Lu O O O O O O Lu Lu O O O Al O", "tags": "01010000111000011101111001001111111001100001110001010110001110011110111022211112211121111122122211112122122121122121211221212111121112221121111211111111111111111111", "positions_angstrom": [[4.026, 0.804, 6.025], [9.304, 3.775, 10.666], [7.85, 9.579, 5.179], [8.007, 6.799, 9.393], [6.425, 9.243, 5.937], [7.815, 1.216, 8.393], [9.622, 6.257, 5.854], [5.628, 2.714, 8.672], [7.656, 8.042, 10.363], [2.555, 10.379, 11.186], [9.736, 3.394, 15.146], [0.784, 2.546, 5.334], [5.471, 4.987, 5.386], [0.204, 5.222, 5.154], [9.85, 6.064, 7.473], [3.724, 9.268, 11.349], [7.244, 2.652, 8.91], [1.325, 10.065, 12.225], [6.724, 6.075, 7.446], [7.138, 5.503, 8.859], [10.149, 4.31, 9.423], [3.647, 4.153, 10.036], [0.802, 6.613, 14.127], [9.876, 7.841, 5.507], [8.093, 5.905, 5.345], [6.077, 8.201, 10.684], [2.8, 4.302, 5.274], [1.184, 4.244, 7.347], [8.742, 6.341, 12.402], [7.658, 2.863, 13.149], [1.614, 5.894, 9.356], [2.757, 2.208, 8.701], [6.618, 0.528, 13.829], [4.03, 3.265, 8.716], [6.168, 5.137, 10.083], [3.598, 0.368, 7.559], [8.024, 10.09, 8.303], [2.886, 5.575, 10.368], [8.549, 7.776, 11.693], [4.524, 2.376, 5.869], [1.084, 0.961, 5.637], [5.212, 10.276, 5.553], [9.383, 9.387, 5.749], [6.446, 9.852, 14.948], [10.235, 3.06, 11.761], [2.675, 5.25, 11.972], [1.238, 4.073, 5.735], [2.177, 0.593, 8.347], [4.113, 4.438, 7.526], [7.61, 8.716, 14.856], [6.049, 7.687, 5.538], [3.784, 6.908, 10.198], [2.629, 0.649, 5.157], [8.175, 9.455, 9.763], [6.335, 2.099, 13.741], [6.734, 9.429, 7.539], [9.28, 9.691, 7.354], [1.032, 0.646, 7.225], [7.78, 4.061, 8.289], [3.061, 1.344, 11.488], [1.908, 10.252, 9.664], [10.432, 10.447, 5.056], [4.257, 4.004, 5.969], [6.151, 2.774, 15.236], [4.684, 7.12, 12.639], [0.816, 0.242, 13.596], [1.221, 9.816, 14.844], [0.467, 5.274, 8.367], [4.581, 7.891, 11.223], [8.187, 8.661, 17.599], [8.572, 5.043, 11.399], [6.55, 6.152, 5.852], [5.313, 10.198, 22.992], [7.779, 8.779, 21.65], [2.763, 10.322, 23.106], [1.55, 10.636, 19.29], [1.701, 5.267, 14.442], [0.008, 1.575, 21.07], [3.144, 1.01, 17.738], [10.286, 10.349, 23.149], [9.615, 1.775, 22.796], [3.199, 2.996, 14.9], [-0.033, 8.657, 21.049], [3.457, 10.63, 16.055], [9.382, 5.112, 22.663], [6.822, 7.151, 19.634], [9.28, 6.412, 18.533], [7.398, 6.043, 13.247], [6.442, 10.105, 19.433], [3.7, 7.169, 18.938], [2.874, 6.979, 23.033], [7.803, 4.927, 21.479], [5.676, 3.31, 19.365], [0.378, 3.438, 22.942], [8.248, 6.805, 23.124], [6.534, 10.383, 21.423], [0.345, 8.991, 17.649], [4.622, 4.681, 16.709], [5.296, 4.68, 21.001], [0.345, 5.072, 18.83], [5.343, 1.723, 21.187], [9.611, 8.454, 19.013], [4.018, 8.661, 22.544], [1.708, 3.434, 21.417], [5.339, 8.434, 18.896], [2.531, 8.688, 21.13], [1.419, 10.385, 21.499], [5.663, 7.372, 17.141], [4.07, 1.475, 22.796], [-0.012, 1.658, 18.66], [9.232, 10.493, 19.298], [9.44, 8.454, 22.701], [0.188, 6.865, 23.005], [1.058, 7.111, 19.398], [2.608, 5.226, 21.189], [4.22, 2.51, 18.397], [5.596, 2.165, 23.804], [2.164, 8.666, 18.659], [2.57, 8.098, 16.807], [8.465, 3.385, 23.505], [6.744, 6.753, 21.606], [3.541, 6.224, 17.096], [7.854, 1.295, 22.075], [0.064, 5.237, 20.977], [4.137, 5.362, 22.698], [9.581, 2.374, 13.506], [6.437, 10.533, 16.407], [-0.054, 7.293, 15.29], [10.228, 6.22, 12.965], [3.294, 3.439, 22.867], [9.699, 3.628, 18.022], [6.791, 4.626, 18.377], [7.101, 2.147, 18.585], [5.366, 7.191, 22.98], [2.548, 1.57, 21.275], [1.501, 6.889, 21.435], [7.647, 10.813, 17.959], [5.178, 8.611, 20.95], [5.826, 4.718, 23.484], [1.183, 3.296, 19.486], [3.103, 8.892, 15.089], [1.388, 1.84, 17.218], [7.41, 6.393, 17.729], [6.655, 3.232, 22.565], [6.329, 4.512, 12.072], [6.101, 6.908, 14.739], [7.994, 3.438, 16.696], [3.361, 6.143, 13.498], [3.887, 6.843, 15.164], [9.679, 0.359, 13.799], [9.673, 9.141, 15.713], [7.973, 2.805, 10.399], [7.525, 5.522, 15.982], [1.195, 1.848, 13.67], [1.763, 5.157, 17.363], [2.065, 7.552, 13.61], [5.101, 9.022, 14.6], [2.99, 2.995, 12.705], [1.336, 3.558, 15.812], [5.196, 2.608, 12.719], [4.807, 4.924, 13.815], [9.173, 1.215, 17.006], [4.692, 3.815, 15.227], [3.872, 9.813, 18.616]]}, "run_times": ["melt and quench of 2 cells with the learned potential PET-MAD, 64 runs (164 atoms): 2,341 to 5,345 s each on 4 vCPUs (AMD EPYC, Intel Xeon).", "r²SCAN relaxation, 128 runs (164 atoms): 129 to 1,800 s each on 16 vCPUs (AMD EPYC, Intel Xeon).", "HSE06 single point, 4 runs (164 atoms): 453 to 1,175 s each on 16 vCPUs (AMD EPYC, Intel Xeon)."]}